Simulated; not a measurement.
{"fragment": "Al(N(CH3)2)(EtCp)", "formula": "AlC9H15N", "abbreviations": {"EtCp": "ethylcyclopentadienyl, C7H9"}, "face": "Ni₂Al₃(10-11)", "about": "Part of a network of reactions for the thermal atomic layer deposition of Ni2Al3 on itself. The slab was cut from the crystal at rev-vdW-DF2's lattice (a = 4.023, c = 4.895 Å), and is 8.5 Å thick, with its lowest 56% of atoms held and Al outermost. In rev-vdW-DF2 it had the lowest surface energy of 27 endings of 9 low-index faces that aren't polar, each in its smallest cell, at chemical potentials midway between those of the film's equilibria with its two neighbouring solids. In rev-vdW-DF2's tests of this slab with Cl, CO and an adatom, a finer k-mesh than the energies' moved an energy of adsorption by up to 0.01 eV (0.9%), a wider cell (where the site was the same) by 0.01 eV (0.9%), and more held layers by 0.04 eV (2.9%), where the percentages are of those energies' mean size.", "method": "Plane-wave PAW DFT. rev-vdW-DF2 made the structures and vibrations, from starts that learned potentials proposed, and r²SCAN+rVV10, optB88-vdW and RPBE are single points on those structures. optB88-vdW is close kin to rev-vdW-DF2, so their agreement shows little, and RPBE has no dispersion, so it binds large fragments too weakly. A star marks what is adsorbed. Each fragment is alone in its cell on a clean face, where a film that grows is crowded and rough. Energies are electronic, with no zero-point energy unless they say so. The slab is Al96Ni48, with its lowest 80 atoms held, in a cell of 1.93 nm² by 27.5 Å, with a dipole correction. Its k-mesh is 2×2 shifted for structures and 3×3 for energies, which are extrapolated from a Gaussian smearing of 0.2 eV. Each energy had a search for lower electronic states. rev-vdW-DF2's also tested for a magnet, and the other methods have spin only where it found one. Free molecules and solids were relaxed in rev-vdW-DF2 too, in cells and meshes of their own, and each method has one cutoff for them and the slab. Atoms count as bonded within 1.22 times the sum of their covalent radii plus 0.1 Å, and hollows of different stacking aren't told apart. Wavenumbers are with the slab held still, so by the reduced mass the stretch of a bond to one of its atoms is too low, by up to about half where that atom is much the lighter.", "search": "The learned potential PET-MAD relaxed 112 starts, which were made by docking it at random sites. It then tried 96 changes to the lowest. Another learned potential relaxed 144 more starts. DFT relaxed 4 of the proposed structures.", "known_errors": ["Against 9 binding energies of H, O and small molecules on Ru, Rh and Ir, derived from measurements, the mean absolute error was 0.33 eV (29% of the mean size) in rev-vdW-DF2, 0.49 (43%) in r²SCAN+rVV10, 0.33 (29%) in optB88-vdW and 0.29 (25%) in RPBE. In rev-vdW-DF2, all of them were too strong. RPBE's error is mostly that of NH₃ and two alkanes, which it binds too weakly or not at all. In rev-vdW-DF2, 7 differences between them of over 0.2 eV (0.61 on average) were 25% off, and 100% had the right sign. So rev-vdW-DF2 missed our pass mark (0.2 eV and 25%, with differences under 50% off and 85% right in sign). Trends between faces are barely tested. No measured case had a halogen, a precursor or a large ligand, or was on Mo or a compound.", "In all 26 whole reactions that were checked against tabulated enthalpies (of metal halides, carbonyls and RuO₄), all four methods put the way from the gaseous precursor to the film too far uphill, by a mean 1.6 to 1.9 eV a molecule (47% to 57% of the mean size). Their spread doesn't show this error, and how it's shared among the steps is unknown.", "A random 75 early fragments were searched again, about three times as hard and from another seed. In rev-vdW-DF2 that found a state over 0.1 eV lower (3% of a mean formation energy) in 6 of them, by at most 0.8 eV. The larger ones among them had had about 50 to 65 starts on PET-MAD, where later ones have 112."], "first_starts_that_became_something_else_on_PET-MAD": {"Al(N(CH3)2)* + (EtCp)*": 1}, "formation_energy_eV": {"reaction": "Al(solid) + 9 CH4(g) + NH3(g) → Al(N(CH3)2)(EtCp)* + 12 H2(g)", "rev-vdW-DF2": 6.35, "r²SCAN+rVV10": 7.42, "optB88-vdW": 6.06, "RPBE": 9.42, "range": "3.36 eV, 46% of their mean size (1.36 eV without RPBE)", "signs": "agree"}, "in_rev-vdW-DF2": {"bonded": "Al to 4 Al; C to 1 Al (×2); N to 1 Al", "bonds_to_the_slab_Å": {"Al1–Al(s)": [2.64, 2.68, 2.75, 2.79], "C10–Al(s)": [2.09], "C12–Al(s)": [2.08], "N22–Al(s)": [2.01]}, "own_bonds_Å": {"C2–C6": 1.52, "C6–C9": 1.5, "C9–C10": 1.5, "C10–C12": 1.55, "Al1–C14": 1.99, "C12–C14": 1.56, "C9–C16": 1.36, "C14–C16": 1.49, "Al1–N22": 1.99, "C18–N22": 1.48, "N22–C23": 1.48}, "bader_charge_e": "not given, as its basins were doubtful", "work_function_eV": {"clean": 3.88, "with_it": 3.64}, "largest_move_of_a_slab_atom_Å": 0.41, "poses_and_their_eV_above_it_on_the_structures_mesh": [["Al to 4 Al; C to 1 Al (×2); N to 1 Al", 0.0], ["Al to 4 Al; N to 1 Al", 0.11], ["Al to 4 Al; N to 1 Al", 0.17]], "structure_Å": "Al1 0.00 0.00 1.97; C2 -4.50 -2.97 3.82; H3 -3.72 -3.55 3.30; H4 -5.39 -3.61 3.89; H5 -4.14 -2.78 4.85; C6 -4.81 -1.67 3.09; H7 -5.63 -1.13 3.60; H8 -5.25 -1.92 2.09; C9 -3.66 -0.73 2.91; C10 -3.83 0.59 2.22; H11 -4.57 1.22 2.76; C12 -2.40 1.20 2.22; H13 -2.38 2.26 2.51; C14 -1.54 0.32 3.18; H15 -1.28 0.82 4.13; C16 -2.41 -0.88 3.40; H17 -2.08 -1.75 3.97; C18 2.77 -0.57 2.82; H19 2.59 -0.43 3.90; H20 3.66 -1.22 2.70; H21 2.98 0.41 2.37; N22 1.58 -1.18 2.18; C23 1.30 -2.47 2.83; H24 1.12 -2.33 3.91; H25 0.41 -2.94 2.38; H26 2.16 -3.17 2.72; Al(s) -1.13 -1.52 -0.04; Al(s) 0.95 1.59 0.08; Al(s) -1.83 1.17 0.22; Al(s) 1.60 -1.18 0.17; Al(s) -4.56 0.51 0.27"}, "run_times": ["a search for a fragment's poses with the learned potential PET-MAD (170 atoms): 2,068 s on 16 vCPUs (AMD EPYC).", "relaxations with a learned potential, and not DFT (170 atoms): 45 s on one shared H100.", "rev-vdW-DF2 relaxation of a slab, 5 runs (144 to 170 atoms): 128 to 2,020 s each on 16 vCPUs (AMD EPYC, Intel Xeon).", "rev-vdW-DF2 single point on a slab, with a search for lower electronic states, 2 runs (144 atoms): 99 to 707 s each on 16 vCPUs (AMD EPYC, Intel Xeon).", "r²SCAN+rVV10 single point on a slab, with a search for lower electronic states, 2 runs (144 to 170 atoms): 277 to 380 s each on 16 vCPUs (AMD EPYC, Intel Xeon).", "optB88-vdW single point on a slab, with a search for lower electronic states, 2 runs (144 to 170 atoms): 102 to 384 s each on 16 vCPUs (AMD EPYC, Intel Xeon).", "RPBE single point on a slab, with a search for lower electronic states, 2 runs (144 to 170 atoms): 76 to 281 s each on 16 vCPUs (AMD EPYC, Intel Xeon).", "a run of the DFT code that needed more memory (170 atoms): 493 s on 16 vCPUs (AMD EPYC).", "rev-vdW-DF2 single point on a slab, with a search for lower electronic states (170 atoms): 339 s on 32 vCPUs (AMD EPYC).", "rev-vdW-DF2 force constants of an adsorbate by finite differences in the DFT code, 5 runs (170 atoms): 1,137 to 2,580 s each on 16 vCPUs (AMD EPYC, Intel Xeon)."]}